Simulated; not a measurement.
{"formula": "MgIn2N2", "space_group": "R-3m", "property": "electronic permittivity and Born charges", "method": {"name": "HSE06 perturbation theory, with the ions held, on the structure from r²SCAN", "program": "dft", "known_error": "In our tests of HSE06 on 19 crystals without moments, the electronic permittivity was typically 2% from the measured one, and at worst 35% too low."}, "notes": ["Those differ slightly, which adds to the error of any difference between the runs, and can by itself fail a check.", "The indices and the reflectance, at normal incidence, hold well below the gap and above the vibrations, and the polarisability is by Clausius and Mossotti's relation. A single permittivity is a mean over directions, and the single index and the reflectance follow from the mean electronic permittivity. The principal indices are listed lowest first, and the birefringence is their spread.", "Tensors have x along a and y in the plane of a and b, and a Born tensor is that of the atom at its site's listed position, with a row for each direction of the field.", "The structure's stability wasn't tested in HSE06."], "caution": "Some of these results are doubtful; see the notes after them.", "values": {"electronic_permittivity": 8.29, "refractive_index": 2.88, "principal_refractive_indices": [2.806, 2.806, 3.021], "birefringence": 0.215, "reflectance_below_the_gap": 0.235, "electronic_polarisability_Å3_per_formula_unit": 12.3, "electronic_permittivity_tensor": [[7.87, 0, 0], [0, 7.87, 0], [0, 0, 9.13]], "born_charges_e": [{"site": "Mg", "mean": 2.69, "tensor": [[2.25, 0, 0], [0, 2.25, 0], [0, 0, 3.57]]}, {"site": "In", "mean": 2.1, "tensor": [[2.34, 0, 0], [0, 2.34, 0], [0, 0, 1.63]]}, {"site": "N", "mean": -3.45, "tensor": [[-3.46, 0, 0], [0, -3.46, 0], [0, 0, -3.42]]}]}, "structure": {"cell": {"a": 3.305, "c": 23.084}, "sites": [["Mg", "3a", 0, 0, 0], ["In", "6c", 0, 0, 0.4391], ["N", "6c", 0, 0, 0.2769]], "relaxed_in": "r²SCAN", "starting_structure": "a calculated one from the Alexandria database"}, "ground_state": {"method": "r²SCAN", "program": "dft", "energy_above_hull_meV_per_atom": 12, "magnetic_order": "none"}, "notes_on_the_results": {"notes": ["The field's k-mesh was a little too coarse. So HSE06's response is corrected by two thirds of the change that r²SCAN shows from that mesh to a converged one, since HSE06's electronic permittivity changed by about that share in our tests. Uncorrected, the mean electronic permittivity is 8.16.", "Where the gap without exact exchange is narrow or closed, as it is here, HSE06's electronic permittivity can be far off.", "The remaining notes are on the crystal's structure and ground state.", "At its size, the gap in r²SCAN is typically 20 to 40% too narrow, by our tests, and can be under half the real one."]}, "run_times": {"this_property": ["HSE06 single point (5 atoms, 121 k-points): 8 s on 16 vCPUs (AMD EPYC).", "HSE06 DFPT permittivity and Born charges with their ground state (5 atoms, 121 k-points): 5.5 min on 16 vCPUs (AMD EPYC).", "HSE06 DFPT permittivity and Born charges with their ground state (5 atoms, 512 k-points): 17 min on 32 vCPUs (AMD EPYC).", "r²SCAN DFPT permittivity and Born charges with their ground state (5 atoms, 121 k-points): 57 s on 4 vCPUs (AMD EPYC).", "r²SCAN DFPT permittivity and Born charges with their ground state (5 atoms, 512 k-points): 73 s on 16 vCPUs (AMD EPYC).", "r²SCAN DFPT permittivity and Born charges with their ground state (5 atoms, 675 k-points, further k-points of its own for the field's response): 13 s on 16 vCPUs (AMD EPYC).", "Together these used 11 vCPU-hours."]}}